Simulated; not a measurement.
{"series": "Core levels after a step on β-Si₃N₄(10-10) with 4.5 NH₂ and 4.5 NH per nm²: HY replaces a surface NH₂ with Y, releasing NH₃", "what_changes": "the molecule HY", "about": "These values are gathered from the members' own records, and the series may have further members that aren't given here. A pair of members is compared in the methods that have both. The methods disagree on it if two put it in opposite orders, each by more than any stated margin, and it's otherwise too close to tell if one is within that margin. Signs are counted likewise. A percentage is null where the mean size is within the margin. Agreement between methods doesn't show that they're right.", "quantities": [{"quantity": "shift from the substrate's own line, of a surface atom that the species has changed, in eV", "methods_and_checks": ["Plane-wave PAW DFT in VASP 6.6.1, as the difference of total energies with and without a core hole, corrected on a surface for the hole's periodic images. Each functional takes the same structure, which r²SCAN+rVV10 in our DFT code relaxed, mostly from a learned potential's proposal. Each element's binding energies are tied to one measured line, so the functionals' agreement on their size shows little, and it's their changes between members that test them. The runs have a frozen core, and on our test molecules r²SCAN's 2p shifts of Al, Si, P and S were on average 6 to 7% larger than all-electron PySCF's, by up to 0.6 eV, and some metals' were off by as large a share or more. A small shift whose initial- and final-state parts nearly cancel can be off by a larger one. A member with unlike atoms of an element gives the sort that its note names. Unless the quantity names an element, that atom can be of another element from one member to the next, as the one that binds comes first. Outside metals each face has its own zero, its vacuum level, so a change of binding energy between faces includes that of their potentials, and spectra wouldn't show it as it stands. Members can differ in their site and coverage, and their own records have the known errors."], "members": [{"member": "HCOOH", "note": "2p3/2 of surface Si bonded to 3 N, and to O of the species; its sort is unchecked against measurements", "r²SCAN": 0.7, "HSE06": 0.72, "PBEsol": 0.66}, {"member": "H₂S", "note": "2p3/2 of surface Si bonded to 3 N, and to S of the species; its sort is unchecked against measurements", "r²SCAN": 0.22, "HSE06": 0.24, "PBEsol": 0.22}], "agreement": {"margin": 0.1, "all methods": {"on_each_member's_sign": {"agree": 2, "disagree": 0}, "on_each_pair's_order": {"agree": 1, "disagree": 0}}, "HSE06 against r²SCAN": {"on_each_member's_sign": {"agree": 2, "disagree": 0}, "on_each_pair's_order": {"agree": 1, "disagree": 0}, "mean_difference": 0.02, "mean_absolute_difference_as_percent_of_the_mean_size": 4.3, "mean_absolute_difference_in_changes_between_members_as_percent_of_their_mean_size": 0.0}, "PBEsol against r²SCAN": {"on_each_member's_sign": {"agree": 2, "disagree": 0}, "on_each_pair's_order": {"agree": 1, "disagree": 0}, "mean_difference": -0.02, "mean_absolute_difference_as_percent_of_the_mean_size": 4.3, "mean_absolute_difference_in_changes_between_members_as_percent_of_their_mean_size": 8.3}}}]}